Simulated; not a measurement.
{"formula": "CuIrF6", "space_group": "P-1", "property": "Bader charges", "method": {"name": "r²SCAN+U (U = 3 eV on Cu), with Bader's analysis of the density", "program": "our DFT code", "known_error": "In our tests on over 100 crystals, our DFT code's and VASP's mean charges of an element differed by 0.01 e in the median, and by about 0.3 e at most, in perchlorates, where our DFT code's match a calculation with all the electrons."}, "notes": ["A Bader charge is not an oxidation state: in a salt it's usually smaller, and in an alloy it also counts how the atoms share the space.", "Our own script averages the atoms' charges, and gives any maximum of the density on a bond between two like atoms of a non-metal or metalloid to those atoms.", "The values leave out spin–orbit coupling.", "The remaining notes are on the crystal's structure and ground state.", "The magnetic orders were compared without spin–orbit coupling, which is strong on Ir, and can change which is lowest.", "r²SCAN+U can choose the wrong magnetic order, or give one to a crystal that really has none.", "Where Cu is beyond divalent, the gap and the moments can be false: r²SCAN with a U gave both to LaCuO₃, whose films are paramagnetic metals (Wang et al., arXiv:2504.07369, 2025).", "With a U, an order of the d orbitals can distort a crystal far more than it really does."], "caution": "The crystal's structure or ground state is in some doubt; see the notes after the results.", "values": {"mean_charges_e": {"Cu": 1.48, "Ir": 2.22, "F": -0.62}, "mean_basin_volumes_Å3": {"Cu": 8.8, "Ir": 12.0, "F": 12.9}}, "structure": {"cell": {"a": 4.856, "b": 5.008, "c": 5.35, "alpha": 62.74, "beta": 65.23, "gamma": 61.19}, "sites": [["Cu", "1a", 0, 0, 0], ["Ir", "1h", 0.5, 0.5, 0.5], ["F", "2i", 0.113, 0.4019, 0.7399], ["F", "2i", 0.2462, 0.9043, 0.2467], ["F", "2i", 0.4179, 0.7322, 0.7417]], "relaxed_in": "r²SCAN+U (U = 3 eV on Cu)", "starting_structure": "a calculated one, made by putting other elements into a structure from the Materials Project or the Crystallography Open Database and relaxing it with the learned potential PET-OMat"}, "ground_state": {"method": "r²SCAN+U", "program": "our DFT code", "energy_above_hull_meV_per_atom": 0, "magnetic_order": "ferromagnetic", "kind_of_order_is_decided_in_this_method": false}, "notes_on_the_results": {"notes": ["The remaining notes are on the crystal's structure and ground state.", "The crystal's relaxation began in space group R-3 with 8 atoms in the primitive cell, and didn't keep that symmetry.", "The magnetic order is undecided, since the lowest states are too close to rank with confidence.", "The gap depends on the order: in r²SCAN+U and on the same k-points, another state, with opposed spins and no net moment, has a gap that is 0.13 eV wider.", "The crystal has moments on Ir, which has no U, and in our tests on such compounds the gap in r²SCAN+U was typically a third of HSE06's."]}, "run_times": {"this_property": ["Our DFT code, r²SCAN+U single point with Bader charges (8 atoms, 448 k-points, spin-polarised): 31 s on 16 vCPUs (AMD EPYC)."]}}